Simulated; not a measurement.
{"formula": "RbBeI3", "space_group": "C2/m", "property": "lattice thermal conductivity", "of": {"temperature_K": 300}, "method": {"name": "the phonons' Boltzmann equation with three-phonon, four-phonon and isotope scattering, and wave-like tunnelling between branches, on forces from r²SCAN+rVV10", "program": "The DFT code, phono3py 4.13 and FourPhonon 1.3, with our own scripts for the force constants", "known_error": "In our tests near 300 K, some in PBEsol, crystals that were too anharmonic for this method or had imaginary modes came out at 0.3 to 4 times the measured value."}, "notes": ["The crystal is taken as perfectly ordered, and any mixing of its elements on one kind of site, as in a solid solution, would usually lower the conductivity, and greatly if their masses differ widely.", "An element's sites are numbered in the order in which the structure lists them.", "Wavevectors q are in the reciprocal axes of the conventional cell.", "The values leave out spin–orbit coupling.", "The remaining notes are on the crystal's structure and ground state.", "The gap of a halide in r²SCAN+rVV10 is typically 25 to 35% too narrow, by our tests.", "With spin–orbit coupling a gap in r²SCAN+rVV10 is usually too narrow, so it needn't be nearer the real one than the gap without."], "caution": "Some of these results are doubtful; see the notes after them.", "values": {"conductivity_W_per_m_K": null}, "structure": {"cell": {"a": 12.401, "b": 10.182, "c": 5.948, "beta": 93.21}, "sites": [["Rb", "4i", 0.1711, 0, 0.7513], ["Be", "4g", 0, 0.3445, 0], ["I", "4i", 0.3957, 0, 0.2172], ["I", "8j", 0.1179, 0.2158, 0.2403]], "relaxed_in": "r²SCAN+rVV10", "starting_structure": "a calculated one from the Alexandria database"}, "ground_state": {"method": "r²SCAN+rVV10", "program": "dft", "energy_above_hull_meV_per_atom": 6, "magnetic_order": "none"}, "notes_on_the_results": {"notes": ["The conductivity isn't settled, since at 300 K the calculated widths of its phonons are on average 16.0% of their frequencies, counting none as over 100%, and we trust this perturbation theory only up to 8%. Without four-phonon scattering, whose calculated rates are unsure once they are so high, the mean width would be 9.0%. The fitted force constants give no imaginary phonon.", "The solution itself came to 0.20 W/(m K), as a mean over directions. That and the figures below may be far off, and count as no values. In our tests, crystals that were too anharmonic mostly came out at 0.4 to 0.9 times their measured conductivities, but CuI at 4 times. The force constants were fitted to the forces in 142 randomly displaced supercells, with Born charges found by perturbation theory with r²SCAN.", "By direction, the solution came to 0.17 W/(m K) along a, 0.26 along b and 0.18 along c, and its principal values are 0.15, 0.20 and 0.26. The lowest lies 41° from a.", "The heat capacity is 1.03 MJ/(m³ K). In displacements as large as classical thermal motion's, the cubic forces are 23% of the harmonic ones. The strongest bonds set that figure, which says little of a loosely held atom. Over all the modes, most of which carry little heat, the phonons' widths are on average 16.0% of their frequencies, and would be 9.0% without four-phonon scattering. Four-phonon collisions make 35% of the scattering of those that carry the heat.", "Half of the heat is carried by phonons below 20 cm⁻¹, and nine tenths below 405, in a spectrum that reaches 492 and whose widest gap runs from 141 to 309. Half is carried by free paths of over 2.8 nm, in modes that hold 0.81% of the heat capacity. Half is carried by phonons that are faster than 1.1 km/s, and half by those that live longer than 2.5 ps. These medians follow whichever modes still carry the heat, so more scattering can raise them.", "By frequency, in steps of 50 cm⁻¹ from zero, the shares of the heat are 75, 13, 2, 0, 0, 0, 0, 0 and 6%, with 4% above 450. By branch, counted from the lowest at each wavevector, the first 6 carry 18, 22, 21, 3, 3 and 2%, and the other 24 together 31%.", "These are the 8 modes with the largest shares of the heat on this mesh of 910 wavevectors, each with its number of equivalent wavevectors, its frequency, speed and lifetime, and their joint share: branch 3 at q = (0, 0, 1/13), ×2, 9 cm⁻¹, 2.2 km/s, 21 ps, 3.9%; branch 3 at q = (0, 1/7, 1/13), ×4, 15 cm⁻¹, 2.4 km/s, 6.3 ps, 2.5%; branch 2 at q = (0, 0, 1/13), ×2, 6 cm⁻¹, 1.4 km/s, 32 ps, 2.2%; branch 1 at q = (1/5, 1/7, 0), ×4, 8 cm⁻¹, 1.2 km/s, 17 ps, 2.1%; branch 2 at q = (0, 1/7, 1/13), ×4, 9 cm⁻¹, 1.4 km/s, 15 ps, 2.0%; branch 2 at q = (0, 1/7, 0), ×2, 7 cm⁻¹, 1.5 km/s, 20 ps, 1.8%; branch 1 at q = (1/5, 0, 0), ×2, 6 cm⁻¹, 1.1 km/s, 27 ps, 1.7%; branch 1 at q = (0, 1/7, 0), ×2, 6 cm⁻¹, 1.3 km/s, 23 ps, 1.7%. The modes nearest Γ also stand for the longer waves that the mesh misses, so their shares, and those of the lowest frequencies, depend on the mesh. The four-phonon rates are sampled at random, so the lifetime and share of a mode that is scattered mostly that way can be far off.", "It would be 36% higher without four-phonon scattering, the same with one isotope of each element, and the same by relaxation times, which treat every collision as resisting the flow. Tunnelling between modes gives 49% of it, or 0.10 W/(m K), which is left out of the shares of the heat above. Our own correction for the longest sound waves, which phono3py's mesh samples poorly, gives 7% of the conductivity. In grains of 100 nm, whose walls scatter every phonon, it is 0.19 W/(m K), or 95% as much. That includes 0.10 W/(m K) of tunnelling, which was calculated again with the walls' scattering added to the modes' widths. Of the heat in those grains, tunnelling aside, half is carried below 23 cm⁻¹ and nine tenths below 410, and the lowest three branches carry 57%. With tunnelling, the conductivity within such a grain is 0.17 W/(m K) along a, 0.25 along b and 0.17 along c. Tunnelling isn't calculated again for the mean values without four-phonon scattering and with one isotope of each element, but is held at 0.10 W/(m K).", "By the fitted force constants, the lowest optical mode at Γ is 24 cm⁻¹, with 98% of its kinetic energy on I (89% on I2); and the lowest mode of the waves that double the cell, at the zone-boundary point q = (1, 0, 0), is 8 cm⁻¹, with 86% of its kinetic energy on I (85% on I2) and 13% on Rb. Under 40 cm⁻¹ the fit can be off by tens of cm⁻¹, and can hide a weak instability. A mode can be low because its atoms are heavy, so these shares needn't show which atom is held most loosely.", "At 300 K its phonons are strongly damped. Heat then also shifts their frequencies, which is left out, and can change the value by a third or more.", "In its harmonic spectrum, by frozen waves, a mode at Γ or on the zone's boundary is too soft, beside the calculation's noise, to be sure of its frequency or that it's real."]}, "run_times": {"this_property": ["Drawing of randomly displaced supercells: 1 s on 4 vCPUs (AMD EPYC).", "r²SCAN+rVV10 single point, 94 runs: from 5 s (40 atoms, 4 k-points) to 28 s (50 atoms, 2 k-points) on 16 vCPUs, summing to 20 min.", "r²SCAN+rVV10 single point, 52 runs: from 12 s (30 atoms, 2 k-points) to 27 s (30 atoms, 4 k-points) on 4 vCPUs (Intel Xeon), summing to 19 min.", "r²SCAN DFPT permittivity and Born charges with their ground state (10 atoms, 30 k-points, further k-points of its own for the field's response): 20 s on 16 vCPUs (Intel Xeon).", "phono3py and FourPhonon, phonon Boltzmann transport with three-phonon scattering and randomly sampled four-phonon processes, after a fit of force constants to given forces (10 atoms, 910 three-phonon q-points): 6.5 min on 16 vCPUs (AMD EPYC).", "Together these used 8.3 vCPU-hours."]}}